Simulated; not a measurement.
{"formula": "KSnF3", "space_group": "P-1", "property": "spin–orbit splittings at the band edges", "method": {"name": "r²SCAN with spin–orbit coupling", "program": "dft", "known_error": "In our tests on 11 semiconductors with no atom heavier than tellurium, r²SCAN's split-off energies were typically 5% under the measured ones (in Carrier and Wei, arXiv:cond-mat/0403409), while its gaps are usually too narrow, and its spin splittings have had only one test against measurement (Sakano et al., arXiv:1205.3005)."}, "notes": ["The bands, and so the gap, were made self-consistent with spin–orbit coupling, with no atom moved.", "The crystal has an inversion, which with time reversal keeps every level twofold, so no band's spins are split.", "Coordinates of k are in the reciprocal axes of the conventional cell.", "The remaining notes are on the crystal's structure and ground state.", "The gap of a halide in r²SCAN is typically 25 to 35% too narrow, by our tests."], "structure": {"cell": {"a": 7.997, "b": 9.964, "c": 10.246, "alpha": 80.92, "beta": 72.6, "gamma": 73.89}, "sites": [["K", "2i", 0.0451, 0.3815, 0.3612], ["K", "2i", 0.2391, 0.5193, 0.9889], ["K", "2i", 0.244, 0.0102, 0.4895], ["K", "2i", 0.4468, 0.6506, 0.6086], ["Sn", "2i", 0.0378, 0.1215, 0.1449], ["Sn", "2i", 0.2326, 0.248, 0.7454], ["Sn", "2i", 0.2909, 0.7142, 0.257], ["Sn", "2i", 0.4736, 0.8557, 0.8701], ["F", "2i", 0.0508, 0.6343, 0.2341], ["F", "2i", 0.0623, 0.324, 0.0792], ["F", "2i", 0.0877, 0.8633, 0.3602], ["F", "2i", 0.1119, 0.8131, 0.6665], ["F", "2i", 0.2297, 0.778, 0.8951], ["F", "2i", 0.2413, 0.2743, 0.5429], ["F", "2i", 0.2444, 0.1389, 0.2463], ["F", "2i", 0.2632, 0.5767, 0.4273], ["F", "2i", 0.2671, 0.4455, 0.7401], ["F", "2i", 0.42, 0.3545, 0.1663], ["F", "2i", 0.4541, 0.7856, 0.3582], ["F", "2i", 0.4463, 0.9056, 0.6745]], "relaxed_in": "r²SCAN", "starting_structure": "a measured one from the Crystallography Open Database"}, "values": {"r²SCAN_gap_without_the_coupling_eV": 3.73, "r²SCAN_gap_with_the_coupling_eV": 3.72, "valence_top_at": "zone-boundary point k = (0, 0.5, 0)", "conduction_bottom_at": "near k = (0.17, 0.13, −0.29)", "valence_spin_splitting_meV": 0, "valence_spin_splitting_coefficient_α_eV_Å": 0, "conduction_spin_splitting_meV": 0, "conduction_spin_splitting_coefficient_α_eV_Å": 0}, "ground_state": {"method": "r²SCAN", "program": "dft", "energy_above_hull_meV_per_atom": 0, "magnetic_order": "none"}, "notes_on_the_results": {"notes": ["Without the coupling, neither edge is a threefold level that lies clear of the other bands, so no split-off energy is given."]}, "run_times": {"this_property": ["r²SCAN+SOC single point with band energies (40 atoms, 18 k-points, with a search for the band edges over many further k-points): 66 s on 16 vCPUs (AMD EPYC)."]}}